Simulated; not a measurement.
{"property": "XPS core-level shifts at a defect", "host": "Hf₀.₅Zr₀.₅O₂ in hafnia's polar orthorhombic form, with Hf and Zr in alternate (001) planes", "formula": "HfZrO4", "space_group": "Pc", "defect": "Sc on a site of Hf next to Ti on a site of Hf", "symbol": "Sc_Hf–Ti_Hf(-1)", "charge": -1, "series": ["Core-level shifts of Sc in Hf₀.₅Zr₀.₅O₂ in hafnia's polar orthorhombic form, with Hf and Zr in alternate (001) planes", "Core-level shifts of Ti in Hf₀.₅Zr₀.₅O₂ in hafnia's polar orthorhombic form, with Hf and Zr in alternate (001) planes", "Core-level shifts of the host's atoms around a guest on a site of Hf next to Ti on a site of Hf in Hf₀.₅Zr₀.₅O₂ in hafnia's polar orthorhombic form, with Hf and Zr in alternate (001) planes"], "method": "Every value is calculated by DFT, and not measured, in the plane-wave PAW program VASP 6.6.1. The cell has 144 sites, on a lattice from r²SCAN in our DFT code, with one mean-value k-point, a cutoff of 410 eV and the PAW files Hf_sv_GW, O, Sc_sv, Ti_sv and Zr_sv. The start is the lowest state of this charge in an earlier search of many sites, shapes and spins, in r²SCAN and HSE06. Its relaxation is in the meta-GGA r²SCAN, as a closed shell. That state's bonds, charges and core levels are used to choose at most three atoms, within 5.5 Å of the defect. On that structure, r²SCAN, the screened hybrid HSE06 and the GGA PBEsol give each one's binding energy as the difference of two total energies (ΔSCF), without and with a whole core hole. Its electron leaves the cell, the valence electrons relax, and the atoms and the other core electrons are held. The hole has no spin, and there is no spin–orbit coupling. Such an energy holds a constant of the PAW file, so only its shift is given, from a reference in the same supercell. Our own code aligns each cell with the perfect one by its far atoms' core levels, and takes out the potential of a charged defect's images, as Kumagai and Oba's point charges (Phys. Rev. B 89, 195205) in the crystal's calculated static permittivity. Bader charges are from critic2, with the smooth valence density summed in the whole density's basins, so they can differ from all-electron ones. The warm-ups start from neutral atoms' density, which in a charged cell draws a harmless warning from VASP's mixer (BRMIX).", "definitions": "A positive shift is to a higher binding energy. It's that between two peaks of one sample, with one Fermi level, in the limit of few defects. A defect that moves the Fermi level also moves all the peaks together, which isn't counted. A charged defect's own potential is counted, with no screening by free carriers or by a nearby defect of the other sign. The initial-state part is from the Kohn–Sham core level in the ground state, and the screening part is the rest, which is negative where the electrons screen the hole better than at the reference. The final state is the one that an SCF with a closed shell reached, and there are no satellites, widths or intensities. Few atoms lie beside a dilute defect, so a shift doesn't show that its peak could be seen. A small v is a vacancy.", "lab_check": "This method missed its lab check, whose mark was a mean miss of 25%. On 36 shifts of a host's atom with one or two known bonds changed, r²SCAN's mean miss was 0.63 eV, or 56% of the measured shifts' mean size (59% in HSE06 and 52% in PBEsol). Of the 34 that were measured at 0.3 eV or more, it gave 33 the right sign and 1 almost no shift, but it gave the smaller shift of Si–H in silicon the wrong sign. All are lines of O, C, Si, Ge or As, so no metal's line was checked, and none was measured at a lone defect in a bulk crystal. They are of the same bond at a surface, at an interface or in a film, where its strain, screening and charge differ. Our shift was too large in 13 of the 14 where our defect was charged (mostly O–H), and too small in 15 of the 22 where it was neutral. On 6 shifts between two forms of a guest, mostly in heavily doped or implanted samples, r²SCAN's mean miss was 2.55 eV (89%), with every sign right. Most of that miss is from two shifts in SiO₂ between forms of opposite charge, which it made about 2.5 times too large.", "known_error": "In our tests in r²SCAN, a cell about twice as large moved 35 shifts at 16 charged defects by a mean 0.02 eV (1.5% of their mean size) and at most 0.08, and 12 shifts at 6 neutral ones by a mean 0.04 eV (6%) and at most 0.15, at a deep defect in silicon. A cutoff of 600 eV with harder PAW files for the light elements moved 20 shifts by a mean 0.01 eV (0.7%). Like atoms' core levels in the perfect cells differ by up to 0.04 eV, and mostly by under 0.01, so a shift of under 0.1 eV means little. Searching 61 defects again, with three times the random moves, found a lower state at 7 of their 183 stable charges (4%).", "lines": [{"line": "Sc 2p", "atom": "Sc1", "which": "the defect's own Sc", "neighbours_in_r²SCAN": "7 O at 2.05 to 2.34 Å", "Bader_charge_in_r²SCAN_e": 2.12, "against": "the line of Sc_Hf(-1) in the same crystal", "shift_eV": {"r²SCAN": 0.08, "HSE06": 0.09, "PBEsol": 0.07}, "agreement_between_methods": "The three methods agree that it's within 0.1 eV of zero. They span 0.02 eV.", "parts_in_r²SCAN_eV": {"initial_state": 0.1, "screening": -0.02}, "alignment_and_images_included_in_r²SCAN_eV": -0.03, "reference_sites_in_r²SCAN": [{"neighbours": "7 O at 2.07 to 2.33 Å", "Bader_charge_e": 2.12}]}, {"line": "Ti 2p", "atom": "Ti2", "which": "the defect's own Ti", "neighbours_in_r²SCAN": "7 O at 1.83 to 2.44 Å", "Bader_charge_in_r²SCAN_e": 2.31, "against": "the line of Ti_Hf(0) in the same crystal", "shift_eV": {"r²SCAN": -0.26, "HSE06": -0.28, "PBEsol": -0.25}, "agreement_between_methods": "The three methods agree on the sign. They span 0.03 eV, or 11% of their mean size.", "parts_in_r²SCAN_eV": {"initial_state": -0.31, "screening": 0.05}, "alignment_and_images_included_in_r²SCAN_eV": -0.19, "reference_sites_in_r²SCAN": [{"neighbours": "7 O at 1.87 to 2.41 Å", "Bader_charge_e": 2.32}]}, {"line": "O 1s", "atom": "O3", "which": "the O whose bonds the defect changes most, or one of several such, which is on or near a site of its own, 1.8 Å from the nearest part of the defect", "neighbours_in_r²SCAN": "1 Ti at 1.83 Å, 1 Zr at 2.23 Å and 1 Sc at 2.27 Å", "Bader_charge_in_r²SCAN_e": -1.22, "against": "the line of O on the same kind of site in the perfect crystal", "shift_eV": {"r²SCAN": -0.21, "HSE06": -0.2, "PBEsol": -0.21}, "shift_from_the_mean_line_of_all_its_sites_eV": {"r²SCAN": -0.43, "HSE06": -0.44, "PBEsol": -0.44}, "agreement_between_methods": "The three methods agree on the sign. They span 0.01 eV, or 5% of their mean size.", "parts_in_r²SCAN_eV": {"initial_state": 0.17, "screening": -0.38}, "alignment_and_images_included_in_r²SCAN_eV": -0.24, "reference_sites_in_r²SCAN": [{"share": 0.25, "neighbours": "2 Hf at 2.12 to 2.24 Å and 2 Zr at 2.15 to 2.26 Å", "Bader_charge_e": -1.34, "shift_from_the_mean_eV": 0.21}, {"share": 0.25, "neighbours": "2 Hf at 2.13 to 2.25 Å and 2 Zr at 2.13 to 2.26 Å", "Bader_charge_e": -1.34, "shift_from_the_mean_eV": 0.23}, {"is_this_atom's": true, "share": 0.25, "neighbours": "2 Hf at 2.04 to 2.13 Å and 1 Zr at 2.17 Å", "Bader_charge_e": -1.32, "shift_from_the_mean_eV": -0.22}, {"share": 0.25, "neighbours": "2 Zr at 2.04 to 2.16 Å and 1 Hf at 2.13 Å", "Bader_charge_e": -1.32, "shift_from_the_mean_eV": -0.22}]}], "structure_in_r²SCAN": {"shape": "One Sc lies on a 7-fold site of Hf, with 7 O at 2.05 to 2.34 Å. One Ti lies on a 7-fold site of Hf, with 7 O at 1.83 to 2.44 Å. Those two atoms are 3.73 Å apart.", "largest_force_eV_per_Å": 0.03, "triplet_above_the_closed_shell_at_this_structure_and_k_point_eV": 3.78, "nearest_and_most_shifted_atoms": {"columns": "atom, x, y and z (Å from the defect's middle), Bader charge (e), and initial-state shift (eV; O 1s, Sc 2p, Ti 2p and Zr 3d) from its own site in the perfect crystal, or for one of the defect's own atoms from its reference", "rows": ["Sc1 -1.344 -1.294 0.008 +2.12 +0.10", "Ti2 1.345 1.294 -0.008 +2.31 -0.31", "O3 0.461 -0.132 -0.743 -1.22 +0.17", "O4 1.807 0.391 1.699 -1.28 +0.06", "O5 3.034 0.377 -0.710 -1.28 -0.04", "O6 -2.252 0.373 -0.769 -1.32 -0.36", "O7 -0.025 2.317 1.153 -1.31 -0.13", "O8 2.280 2.664 -1.243 -1.31 -0.09", "O9 -2.741 -2.316 1.235 -1.33 -0.32", "O10 -0.815 -0.348 1.858 -1.31 -0.30", "O11 -0.248 -2.640 -1.291 -1.36 -0.28", "O12 2.571 2.739 1.244 -1.32 -0.21", "O13 -0.069 -2.705 1.252 -1.33 -0.28", "O14 -2.955 -2.360 -1.314 -1.33 -0.32", "O15 -0.347 2.434 -1.344 -1.31 -0.40", "O16 -3.456 0.389 1.784 -1.32 -0.13", "Zr17 -1.664 1.359 -2.547 +2.66 -0.27"]}, "references": {"Sc_Hf(-1)": "One Sc lies on a 7-fold site of Hf, with 7 O at 2.07 to 2.33 Å.", "Ti_Hf(0)": "One Ti lies on a 7-fold site of Hf, with 7 O at 1.87 to 2.41 Å."}, "primitive_cell_Å": ["0.0000 5.0511 0.0000", "-0.0077 0.0000 5.0781", "5.2654 0.0000 -0.0080"], "supercell_matrix": [[-2, 1, -1], [1, -2, -1], [-1, -2, 1]], "nearest_image_Å": 12.5}, "run_times": ["r²SCAN relaxation in VASP, with core levels and a triplet's single point, 3 runs (144 atoms): 953 to 2,182 s each on 16 vCPUs (AMD EPYC, Intel Xeon).", "r²SCAN relaxation of the perfect cell in VASP, with core levels (144 atoms): 748 s on 16 vCPUs (AMD EPYC).", "r²SCAN single point in VASP, and its Bader charges in critic2, 4 runs (144 atoms): 243 to 529 s each on 16 vCPUs (AMD EPYC, Intel Xeon).", "r²SCAN single points without a core hole and with each, in VASP, from a semilocal warm-up, 4 runs (144 atoms): 811 to 2,651 s each on 16 vCPUs (AMD EPYC).", "HSE06 single point without a core hole, in VASP, from a semilocal warm-up, 4 runs (144 atoms): 1,276 to 1,858 s each on 16 vCPUs (AMD EPYC).", "HSE06 single point with a core hole, in VASP, from a semilocal warm-up, 9 runs (144 atoms): 953 to 10,528 s each on 16 vCPUs (AMD EPYC, Intel Xeon).", "PBEsol single points without a core hole and with each, in VASP, from a semilocal warm-up, 4 runs (144 atoms): 306 to 851 s each on 16 vCPUs (AMD EPYC).", "PBEsol single point without a core hole, in VASP, from a semilocal warm-up (144 atoms): 122 s on 16 vCPUs (AMD EPYC)."]}